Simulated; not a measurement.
{"molecule": "HfEt(NMe2)", "what": "The cross section and rate for the ionisation of (dimethylamido)(ethyl)hafnium by electrons, with its polarisability, in the gas", "formula": "C4H11HfN", "ligands": {"Et": "ethyl", "NMe2": "dimethylamido"}, "about": "Each species is calculated as one molecule in vacuum, in its lowest form found. Molecules are chosen to fill series, and some have never been made.", "series": ["The ions of MEt(NMe2), in the gas", "The ions of Hf(NMe2)X, in the gas", "The ions of HfEt(NMe2)ₙ, in the gas"], "method": {"structure": "The lowest form found of the neutral, a singlet, from starts that the learned potential OrbMol-v2 proposed. It was relaxed in ωB97X-D3(BJ), in PySCF.", "cross_section": "The binary-encounter-Bethe (BEB) model of Kim and Rudd (Phys. Rev. A 50, 3954), a formula with no fitted constant, on the binding and kinetic energies of Hartree–Fock orbitals from PySCF 2.15.1. Those are in def2-TZVP. The level with the largest share (100%) of the orbital that ωB97X-D3(BJ)'s ion lacks is moved to ωB97M-V's vertical ionisation energy, as is any that lies above that, and the others keep Hartree–Fock's energies, which are often too deep. The rates depend strongly on those levels, so they're rougher than the peak. It's the total over all the ions that a collision gives, but leaves out excitation followed by autoionisation. Orbitals of like energies are listed together. Atoms beyond Ne have that basis uncontracted, and SBKJC core potentials, after Huo and Kim (Chem. Phys. Lett. 319, 576). Ionisation from those cores is left out.", "on_G₀W₀'s_levels": "The same sum, on ωB97X-D3(BJ)'s orbitals in that basis, with their binding energies from PySCF's G₀W₀ (density-fitted, by analytic continuation), and with no level moved. Each estimates a band of the photoelectron spectrum, without spin–orbit coupling, though beyond about 20 eV a real band often breaks up into satellites. Levels that DFT puts deeper than 40 eV only keep DFT's energies, and are marked so. A level's make-up is Löwdin's, in the free atoms' orbitals.", "dipole_and_polarisability": "ωB97M-V without its VV10 term, in PySCF, with all electrons in x2c-TZVPPall and diffuse functions. The polarisability is the electronic part alone, from the dipole in small static fields."}, "checks_against_measurements": ["On 1 measured peak cross section of a transition metal's compound, BEB on Hartree–Fock's levels is off by 0.30 Å² (2.0%), but that is too few to judge. BEB on G₀W₀'s levels is off by 9.7%.", "The rates, and the cross sections away from the peak, aren't checked.", "On 23 measured first photoelectron bands of transition metals' compounds (mostly closed shells), G₀W₀ is off by a mean of 0.25 eV (2.6%) and at most 0.7 eV, which passes the limit of 5% that was set beforehand. Their deeper levels aren't checked.", "On 16 measured polarisabilities (of hydrides, halides, three metallocenes and OsO4), ωB97M-V is off by a mean of 0.31 Å³ (3.6%), which passes the limit of 6% that was set beforehand, as do its trends. It had no case like this one, so this counts as unchecked."], "vertical_ionisation_energy_eV": {"ωB97M-V": 6.31, "PBE0-D3(BJ)": 6.05, "r²SCAN-D4": 6.06, "B2GP-PLYP-D3(BJ)": 6.16, "CCSD(T)": 6.39}, "Hartree–Fock_orbitals_[binding_eV,kinetic_eV,electrons]": [[6.1, 16.4, 2, "moved to the ionisation energy"], [9.7, 38.6, 2], [10.1, 32.2, 2], [12.7, 41.0, 2], [13.1, 26.9, 2], [13.8, 31.9, 2], [14.1, 33.3, 2], [14.9, 27.4, 2], [15.3, 25.3, 2], [16.0, 23.5, 2], [16.4, 33.9, 2], [16.9, 26.0, 2], [17.3, 28.7, 2], [22.2, 34.2, 2], [22.6, 39.2, 2], [26.0, 36.7, 2], [27.1, 34.4, 2], [32.0, 47.1, 2], [44.8, 43.4, 6], [81.5, 33.2, 2], [305.6, 436.0, 8], [422.8, 601.9, 2]], "BEB_cross_section_Å²": {"8 eV": 1.02, "10 eV": 2.12, "12 eV": 3.43, "15 eV": 5.43, "20 eV": 9.38, "30 eV": 14.7, "50 eV": 18.6, "70 eV": 19.2, "100 eV": 18.3, "200 eV": 14.2, "500 eV": 8.2, "1000 eV": 4.94}, "its_peak": {"eV": 67, "Å²": 19.2}, "BEB_rate_coefficient_for_Maxwellian_electrons_m³_per_s": {"kT = 2 eV": {"value": 2.5e-15, "with_the_methods'_highest_and_lowest_ionisation_energies": [2.4e-15, 3e-15]}, "kT = 3 eV": {"value": 1.1e-14, "with_the_methods'_highest_and_lowest_ionisation_energies": [1e-14, 1.2e-14]}, "kT = 5 eV": {"value": 4.3e-14, "with_the_methods'_highest_and_lowest_ionisation_energies": [4.3e-14, 4.7e-14]}, "kT = 10 eV": {"value": 1.7e-13, "with_the_methods'_highest_and_lowest_ionisation_energies": [1.6e-13, 1.7e-13]}}, "on_G₀W₀'s_levels": {"G₀W₀_levels_[binding_eV,kinetic_eV,electrons,make-up]": [[6.1, 18.2, 2, "56% Hf 6s, 37% Hf 5d"], [8.8, 39.5, 2, "64% N 2p"], [9.2, 32.7, 2, "62% C 2p"], [11.6, 42.5, 2, "42% N 2p, 24% C 2p"], [12.3, 27.6, 2, "50% C 2p, 47% H 1s"], [12.8, 32.4, 2, "73% C 2p, 20% H 1s"], [13.3, 33.6, 2, "54% C 2p, 33% H 1s"], [14.2, 27.0, 4, "62% C 2p, 34% H 1s"], [14.9, 23.9, 2, "63% C 2p, 31% H 1s"], [15.2, 35.1, 2, "47% C 2p, 29% N 2p"], [15.6, 26.3, 2, "52% C 2p, 25% H 1s"], [15.9, 28.7, 2, "48% C 2p, 23% H 1s"], [19.6, 35.0, 2, "36% H 1s, 36% C 2s"], [20.1, 40.1, 2, "32% H 1s, 24% C 2s"], [23.0, 37.9, 2, "48% C 2s, 31% H 1s"], [23.5, 35.3, 2, "60% C 2s, 30% H 1s"], [27.3, 47.7, 2, "41% N 2s, 27% C 2s"], [40.7, 43.4, 6, "98% Hf 5p", "DFT's"], [73.0, 33.7, 2, "98% Hf 5s", "DFT's"], [279.6, 435.5, 8, "99% C 1s", "DFT's"], [391.8, 601.4, 2, "100% N 1s", "DFT's"]], "BEB_cross_section_Å²": {"8 eV": 1.13, "10 eV": 2.49, "12 eV": 3.96, "15 eV": 6.47, "20 eV": 11.1, "30 eV": 17.0, "50 eV": 21.1, "70 eV": 21.6, "100 eV": 20.5, "200 eV": 15.7, "500 eV": 9.04, "1000 eV": 5.43}, "its_peak": {"eV": 64, "Å²": 21.6}, "BEB_rate_coefficient_for_Maxwellian_electrons_m³_per_s": {"kT = 2 eV": 2.9e-15, "kT = 3 eV": 1.3e-14, "kT = 5 eV": 5.1e-14, "kT = 10 eV": 1.9e-13}, "agreement": "Its first level, at 6.14 eV, is 2% below ωB97M-V's vertical ionisation energy without its spin–orbit shift. Its peak is 13% above that on Hartree–Fock's levels, and its rate at kT = 3 eV is 17% above theirs."}, "in_ωB97M-V": {"dipole_moment_D": 1.4, "mean_polarisability_Å³": 21.0}, "atoms_in_ωB97X-D3(BJ)_Å": "Hf 0.000 0.000 0.000; C 3.282 -0.158 0.484; C 2.005 0.690 0.514; H 4.183 0.405 0.785; H 3.201 -1.024 1.162; H 3.473 -0.556 -0.526; H 2.112 1.582 -0.151; H 1.840 1.114 1.535; C -1.890 -2.153 -0.906; N -0.497 -1.851 -0.595; C 0.380 -2.996 -0.770; H -2.010 -2.476 -1.957; H -2.289 -2.950 -0.251; H -2.526 -1.260 -0.763; H 0.364 -3.363 -1.814; H 0.088 -3.835 -0.110; H 1.420 -2.723 -0.526", "run_times": ["ωB97X-D3(BJ) relaxations of a neutral species, with its vibrations, and its single points in four functionals and with spin–orbit coupling, and its ions at that structure, its Hartree–Fock orbitals and its dipole in small fields, in PySCF (17 atoms): 1,941 s on 8 vCPUs (AMD EPYC).", "a repeat of a neutral's Hartree–Fock orbitals, in PySCF (17 atoms): 17 s on 16 vCPUs (AMD EPYC).", "ωB97X-D3(BJ) single points of a neutral and its cation, with the neutral's Hartree–Fock orbitals and G0W0 levels, in PySCF (17 atoms): 65 s on 8 vCPUs (AMD EPYC)."]}